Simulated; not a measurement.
{"reaction": "SiMe3Cl → SiMe3 + Cl", "what": "Loss of Cl from chlorotrimethylsilane as a radical, in the gas", "ligands": {"Me": "methyl"}, "about": "Each species is calculated as one uncharged molecule in vacuum, in its lowest form found, whatever its form in a real solid, liquid or vapour. Molecules are chosen to fill series, and some have never been made.", "series": ["Loss of Cl from MMe3Cl as a radical, in the gas", "Loss of X from SiMe3X as a radical, in the gas", "Loss of Cl from SiClZ3 as a radical, in the gas", "Loss of Cl from SiClₙMe₄₋ₙ as a radical, in the gas"], "method": {"program": "The DFT code, in Gaussian basis sets, with all electrons and scalar relativity (X2C).", "structures": "Shapes, conformers and spins were searched with the learned potential OrbMol-v2. The lowest few of each spin were then relaxed in PBE0-D3(BJ), which also gave the harmonic vibrations. That used x2c-TZVPPall on C and H, and the energies' basis on other atoms.", "energies": "Single points on those structures, each with a search for lower electronic states, in x2c-TZVPPall (quadruple zeta from K on) with added diffuse functions, and with no counterpoise correction. Open shells are unrestricted, and so is a singlet where that lowers it. Each species has the spin that is lowest in ωB97M-V, which is the main method. ωB97M(2) is a double hybrid.", "CCSD(T)": "On restricted Hartree–Fock orbitals, in x2c-TZVPPall, plus MP2's change on going to x2c-QZVPPall with added diffuse functions. Hf to Hg instead have cc-pwCVTZ-PP and cc-pwCVQZ-PP, with core potentials. The valence is correlated, with any shells just under it, and the rest is frozen. It isn't extrapolated to a complete basis.", "thermal_terms": "An ideal gas at 1 bar, of rigid rotors with PBE0-D3(BJ)'s unscaled harmonic vibrations. The entropy of modes under about 100 cm⁻¹ is damped by Grimme's formula. Only one conformer counts, so entropies and free energies of floppy molecules are rough. All the methods share these terms, and the spin–orbit shift.", "charges_and_bond_orders": "Intrinsic charges and spin populations come from the DFT code's own form of intrinsic atomic orbitals, and bond orders are Wiberg–Mayer indices in similar orbitals.", "spin_orbit_coupling": "Only degenerate radicals' first-order lowering is counted, from their PBE0 orbitals, or for a free atom from the DFT code's built-in PBE atom."}, "check_against_measurements": "On 36 measured main-group bond enthalpies (nearly all to H, halogens or alkyls, and none of them to Ga or In), ωB97M-V is off by a mean of 10 kJ/mol (3.1%), and passes the marks that were set beforehand. Its changes between like molecules are 18% off, and 40 of the 40 clear ones have the right sign. The other methods' mean errors are PBE0-D3(BJ) 4.7% on 39, r²SCAN-D4 5.4% on 39, ωB97M(2) 3.3%, CCSD(T) 3.3% on 38. Cases that the two ωB97M functionals were probably fitted to don't count for those.", "check_of_the_search": "Of 139 random reactions that were searched again, with 2.5 times the effort and other random starts, 0 of 263 species and 2 of 32 saddles came out over 4 kJ/mol lower. The largest fall in a barrier was 41 kJ/mol (13%). The reaction enthalpies moved by a mean of 0.1 kJ/mol (0.04%). That leaves out 1 whose repeat hadn't ended.", "products_less_reactants": {"enthalpy_at_298_K_kJ_per_mol": {"ωB97M-V": 501.9, "PBE0-D3(BJ)": 481.5, "r²SCAN-D4": 481.4, "ωB97M(2)": 495.1, "CCSD(T)": 486.7}, "agreement": "The 5 values agree on its sign. They span 21 kJ/mol, or 4% of ωB97M-V's.", "its_parts_kJ_per_mol": {"ωB97M-V electronic energy": 510.2, "spin–orbit shift": -3.7, "PBE0-D3(BJ) zero-point energy": -7.7, "heating to 298 K": 3.1}, "PBE0-D3(BJ)_entropy_at_298_K_J_per_mol_K": 140, "ωB97M-V_Gibbs_energy_at_1_bar_kJ_per_mol": {"298 K": 460, "500 K": 432, "700 K": 404}, "D3(BJ)_dispersion's_part_of_PBE0's_value_kJ_per_mol": 6.9}, "the_broken_bond_in_PBE0-D3(BJ)": {"ligand": "Cl", "distances_Å": {"Si–Cl": 2.082}, "bond_order": 0.85, "relaxed_force_constant_N_per_m": 248, "ligand's_intrinsic_charge_e": -0.37, "ligand's_Bader_charge_e": -0.79, "electronic_energy_to_part_the_unrelaxed_fragments_kJ_per_mol": 490, "their_relaxation_afterwards_kJ_per_mol": {"the rest": -1, "the ligand": 0}}, "ceilings_on_the_rate": {"method": "A rough ceiling, as no path was searched: the equilibrium constant, times the rate at which the two products would rejoin if every collision of hard spheres 5 Å across did so, and at most kT/h. A barrier to rejoining, a change of spin or the need to line up makes the real rate lower, perhaps by powers of ten. It's the forward rate alone, in the high-pressure limit, so a small molecule at a reactor's pressure can be far slower, and a surface far faster. The rates aren't checked against measurements, and an error of 10 kJ/mol changes one 8-fold at 300 °C. The methods share their entropies, whose error can be tenfold too, and isn't in the spread.", "200 °C": {"log10_of_the_rate_per_s": {"ωB97M-V": -38.2, "PBE0-D3(BJ)": -35.9, "r²SCAN-D4": -35.9, "ωB97M(2)": -37.4, "CCSD(T)": -36.5}, "spread_across_methods_in_powers_of_ten": 2.3, "in_ωB97M-V": {"set_by": "the products' parting", "ΔH_kJ_per_mol": 502, "log10_of_the_prefactor_of_exp(−ΔH/RT)_per_s": 17.2}}, "300 °C": {"log10_of_the_rate_per_s": {"ωB97M-V": -28.6, "PBE0-D3(BJ)": -26.7, "r²SCAN-D4": -26.7, "ωB97M(2)": -27.9, "CCSD(T)": -27.2}, "spread_across_methods_in_powers_of_ten": 1.9, "in_ωB97M-V": {"set_by": "the products' parting", "ΔH_kJ_per_mol": 502, "log10_of_the_prefactor_of_exp(−ΔH/RT)_per_s": 17.2}}, "400 °C": {"log10_of_the_rate_per_s": {"ωB97M-V": -21.8, "PBE0-D3(BJ)": -20.2, "r²SCAN-D4": -20.2, "ωB97M(2)": -21.3, "CCSD(T)": -20.6}, "spread_across_methods_in_powers_of_ten": 1.6, "in_ωB97M-V": {"set_by": "the products' parting", "ΔH_kJ_per_mol": 502, "log10_of_the_prefactor_of_exp(−ΔH/RT)_per_s": 17.2}}}, "species": [{"species": "SiMe3Cl", "name": "chlorotrimethylsilane", "formula": "C3H9ClSi", "spin": "singlet", "starts_relaxed": {"by the learned potential": 16, "by DFT, until clearly higher": 1}, "in_PBE0-D3(BJ)": {"bonds_to_the_centre": [{"ligand": "Me", "count": 3, "distances_Å": {"Si–C": 1.862}, "bond_order": 0.89, "relaxed_force_constant_N_per_m": 295, "ligand's_intrinsic_charge_e": -0.28}, {"ligand": "Cl", "count": 1, "distances_Å": {"Si–Cl": 2.082}, "bond_order": 0.85, "relaxed_force_constant_N_per_m": 248, "ligand's_intrinsic_charge_e": -0.37}], "angles_degrees": {"C–Si–C": [112], "C–Si–Cl": [107]}, "centre's_charge_e": {"intrinsic": 1.21, "Bader": 2.86}, "dipole_moment_D": 2.26, "highest_filled_level_eV": -8.34, "orbital_gap_eV": 8.03, "zero_point_energy_kJ_per_mol": 295.1, "entropy_at_298_K_J_per_mol_K": 362, "strongest_harmonic_infrared_bands_[cm⁻¹,km/mol]": [[482, 52], [641, 30], [770, 38], [866, 319], [1277, 99]], "atoms_Å": "Si 0.000 0.000 0.000; C 1.773 -0.125 0.554; H 2.286 0.829 0.408; H 1.833 -0.386 1.612; H 2.305 -0.889 -0.016; C -0.949 1.240 1.014; H -0.528 2.240 0.884; H -1.997 1.269 0.712; H -0.908 0.988 2.075; C -0.125 0.365 -1.821; H -1.167 0.388 -2.143; H 0.324 1.336 -2.047; H 0.395 -0.395 -2.407; Cl -0.879 -1.860 0.319"}}, {"species": "SiMe3", "name": "trimethylsilicon", "formula": "C3H9Si", "spin": "doublet", "⟨S²⟩_in_ωB97M-V": 0.751, "starts_relaxed": {"by the learned potential": 16, "by DFT, until clearly higher": 1}, "in_PBE0-D3(BJ)": {"bonds_to_the_centre": [{"ligand": "Me", "count": 3, "distances_Å": {"Si–C": 1.879}, "bond_order": 0.93, "relaxed_force_constant_N_per_m": 273, "ligand's_intrinsic_charge_e": -0.28}], "angles_degrees": {"C–Si–C": [110]}, "centre's_charge_e": {"intrinsic": 0.85, "Bader": 2.1}, "centre's_intrinsic_spin_population": 0.89, "dipole_moment_D": 0.73, "highest_filled_level_eV": -5.2, "orbital_gap_eV": 3.71, "zero_point_energy_kJ_per_mol": 287.4, "entropy_at_298_K_J_per_mol_K": 337, "strongest_harmonic_infrared_bands_[cm⁻¹,km/mol]": [[725, 30], [860, 192], [1261, 46], [3029, 30], [3112, 22]], "atoms_Å": "Si 0.000 0.000 0.000; C 0.054 0.152 1.872; H -0.564 -0.611 2.349; H 1.072 0.048 2.250; H -0.323 1.133 2.182; C 1.090 1.308 -0.794; H 0.731 2.309 -0.529; H 1.080 1.225 -1.882; H 2.124 1.222 -0.457; C -1.767 0.159 -0.618; H -2.412 -0.603 -0.177; H -2.173 1.140 -0.350; H -1.819 0.059 -1.704"}}, {"species": "Cl", "name": "chlorine atom", "formula": "Cl", "smiles": "[Cl]", "spin": "doublet", "⟨S²⟩_in_ωB97M-V": 0.752}], "run_times": ["search over shapes, conformers and spins, with the learned potential OrbMol-v2, 2 runs (13 to 14 atoms): 17 to 18 s each on 4 vCPUs (AMD EPYC).", "PBE0-D3(BJ) relaxations and vibrations, in the DFT code, 3 runs (1 to 14 atoms): 5 to 34 s each on 4 vCPUs (AMD EPYC, Intel Xeon).", "single points in four functionals, with PBE0's charges and bond orders, in the DFT code, 3 runs (1 to 14 atoms): 7 to 51 s each on 4 vCPUs (AMD EPYC, Intel Xeon).", "CCSD(T) in a triple-zeta basis, and MP2 in a quadruple-zeta one, in the DFT code, 2 runs (13 to 14 atoms): 26 to 43 s each on 16 vCPUs (AMD EPYC).", "CCSD(T) in a triple-zeta basis, and MP2 in a quadruple-zeta one, in the DFT code (1 atoms): 4 s on 4 vCPUs (AMD EPYC).", "PBE0-D3(BJ) single points of the two unrelaxed fragments, in the DFT code (13 atoms): 4 s on 4 vCPUs (AMD EPYC)."]}